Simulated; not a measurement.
{"formula": "Eu2SiO4", "space_group": "P2_1/c", "property": "Bader charges", "method": {"name": "r²SCAN, with Bader's analysis of the density", "program": "our DFT code", "known_error": "In our tests on over 100 crystals, our DFT code's and VASP's mean charges of an element differed by 0.01 e in the median, and by about 0.3 e at most, in perchlorates, where our DFT code's match a calculation with all the electrons."}, "notes": ["A Bader charge is not an oxidation state: in a salt it's usually smaller, and in an alloy it also counts how the atoms share the space.", "Our own script averages the atoms' charges, and gives any maximum of the density on a bond between two like atoms of a non-metal or metalloid to those atoms.", "The remaining notes are on the crystal's structure and ground state.", "r²SCAN can make the volume of a compound of divalent Eu 5% too small.", "r²SCAN puts europium's filled 4f states too high, so the real gap may be much wider than r²SCAN's.", "r²SCAN can choose the wrong magnetic order, or give one to a crystal that really has none."], "values": {"mean_charges_e": {"Eu": 1.59, "Si": 3.28, "O": -1.62}, "mean_basin_volumes_Å3": {"Eu": 17.8, "Si": 2.8, "O": 14.6}}, "structure": {"cell": {"a": 5.655, "b": 7.073, "c": 10.918, "beta": 117.53}, "sites": [["Eu", "4e", 0.0248, -0.0001, 0.3023], ["Eu", "4e", 0.3104, 0.6575, 0.5761], ["Si", "4e", 0.3401, 0.2205, 0.5816], ["O", "4e", 0.1498, 0.176, 0.1385], ["O", "4e", 0.2516, 0.1832, 0.9289], ["O", "4e", 0.2872, 0.5051, 0.0689], ["O", "4e", 0.3453, 0.7351, 0.3187]], "relaxed_in": "r²SCAN", "starting_structure": "a calculated one from the Materials Project"}, "ground_state": {"method": "r²SCAN", "program": "our DFT code", "energy_above_hull_meV_per_atom": 0, "magnetic_order": "ferromagnetic"}, "run_times": {"this_property": ["Our DFT code, r²SCAN single point with Bader charges (28 atoms, 108 k-points, spin-polarised): 1.7 min on 16 vCPUs (AMD EPYC)."]}}